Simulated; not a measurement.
{"formula": "MnTaVO6", "space_group": "P-31c", "property": "Bader charges", "method": {"name": "r²SCAN+U (U = 1.7 eV on Mn and 1 eV on V), with Bader's analysis of the density", "program": "our DFT code", "known_error": "In our tests on over 100 crystals, our DFT code's and VASP's mean charges of an element differed by 0.01 e in the median, and by about 0.3 e at most, in perchlorates, where our DFT code's match a calculation with all the electrons."}, "notes": ["A Bader charge is not an oxidation state: in a salt it's usually smaller, and in an alloy it also counts how the atoms share the space.", "Our own script averages the atoms' charges, and gives any maximum of the density on a bond between two like atoms of a non-metal or metalloid to those atoms.", "The values leave out spin–orbit coupling.", "The remaining notes are on the crystal's structure and ground state.", "In our tests on oxides of divalent Mn or Ni, the gap in r²SCAN with a U was mostly too narrow, by up to 1.8 eV.", "r²SCAN+U can choose the wrong magnetic order, or give one to a crystal that really has none."], "caution": "The crystal's structure or ground state is in some doubt; see the notes after the results.", "values": {"mean_charges_e": {"Mn": 1.68, "Ta": 2.99, "V": 2.37, "O": -1.17}, "mean_basin_volumes_Å3": {"Mn": 9.8, "Ta": 9.0, "V": 6.2, "O": 12.5}}, "structure": {"cell": {"a": 5.039, "c": 9.114}, "sites": [["Mn", "2b", 0, 0, 0], ["Ta", "2c", "1/3", "2/3", 0.25], ["V", "2d", "2/3", "1/3", 0.25], ["O", "12i", 0.0147, 0.3644, 0.6356]], "relaxed_in": "r²SCAN+U (U = 1.7 eV on Mn and 1 eV on V)", "starting_structure": "a calculated one from the Alexandria database"}, "ground_state": {"method": "r²SCAN+U", "program": "our DFT code", "energy_above_hull_meV_per_atom": 89, "magnetic_order": "antiferromagnetic"}, "notes_on_the_results": {"notes": ["The remaining notes are on the crystal's structure and ground state.", "In rougher runs, whose k-points may differ, another magnetic order lies only 1.7 meV per Mn above the one that is given, and has a gap in r²SCAN+U that is about 0.3 eV narrower."]}, "run_times": {"this_property": ["Our DFT code, r²SCAN+U single point with Bader charges (18 atoms, 256 k-points, spin-polarised): 30 s on 16 vCPUs (AMD EPYC)."]}}